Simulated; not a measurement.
{"material": "amorphous Zr₀.₇Si₀.₃O₁.₂₂N₀.₅₂ on Ge", "family": "amorphous insulators on silicon, germanium and other cubic channels", "design": {"channel": "Ge", "host": "Zr", "guest": "Si", "share": 0.3, "nitrogen": 0.3}, "what": "one cell of amorphous Zr₀.₇Si₀.₃O₁.₂₂N₀.₅₂", "formula": "Zr27N20O48Si12", "method": "Quenched from the melt with the learned potential PET-MAD, which also gave the vibrations, and relaxed with its cell in r²SCAN (our DFT code). The gap with vibrations is from one snapshot, so its difference from the gap at rest is noisy. A gap is at Γ. It passes over one filled level for every 20 anions, and up to as many empty ones that are spread over fewer than ten atoms. The optical permittivity is from r²SCAN in VASP.", "check_against_measurements": {"summary": "This method failed its check, against internal photoemission from one group on 12 channels and photoemission from seven groups on silicon. Between channels, a change in the insulator's conduction edge over the channel's valence edge was 0.68 eV off (root mean square), where 0.5 was allowed and predicting no change gives 0.70. A change of insulator was 0.69 eV off for electrons, against 0.64, and 0.87 for holes, against 0.92. Without silica, both were about twice as far off as predicting no change. Against internal photoemission, the conduction edges of insulators other than silica lay 0.5 eV too low on silicon, on average, and 0.5 eV too high on germanium. Barriers for holes were 0.7 eV too high on average, and Al₂O₃'s and HfO₂'s on silicon 0.9 to 2.3 eV too high. Nine of the alloy channels weren't compared, SiGe among them. The channel's gap, which the barrier for electrons subtracts, is unchecked, as are the density, the permittivity and the bonds.", "properties": {}}, "caveats": ["By our own rule, a cell is partly crystallised if its cations' strongest Bragg peak is over half a perfect crystal's. Glassy ones have 0.15 to 0.4 of it, and some lie between.", "The hybrid's gaps of these glasses can miss those of real films by about 2 eV either way. Silica's is 9.9 eV against a measured 8.9 (Afanas'ev and Stesmans, 2000)."], "quench_ps": 13.8, "partly_crystallised": false, "density_g_cm3": 4.456, "optical_permittivity_zz": 4.405, "gap_ev": {"r2scan": 3.369, "hse06": 4.266, "dielectric_dependent_pbe0": 4.83, "dielectric_dependent_pbe0_with_vibrations": 4.32}, "cations": {"Si": {"anions_around": 4.0, "median_bond_angstrom": 1.67}, "Zr": {"anions_around": 6.185, "median_bond_angstrom": 2.138}}, "largest_force_left_ev_angstrom": 0.432, "structure_from_learned_potential": {"lattice_angstrom": [[11.313, 0.0, 0.0], [0.0, 11.313, 0.0], [0.0, 0.0, 11.313]], "sites_fractional": [["Zr", 0.9231, 0.4598, 0.4117], ["Zr", 0.218, 0.8327, 0.3246], ["Si", 0.9511, 0.1698, 0.3561], ["Zr", 0.3629, 0.2954, 0.7584], ["N", 0.4988, 0.4012, 0.5263], ["Zr", 0.2184, 0.6142, 0.8319], ["O", 0.9734, 0.9439, 0.0206], ["Zr", 0.4361, 0.8208, 0.8517], ["N", 0.5246, 0.2172, 0.7149], ["O", 0.4753, 0.7529, 0.6601], ["O", 0.7008, 0.605, 0.2212], ["Zr", 0.8277, 0.8993, 0.9155], ["O", 0.4658, 0.3726, 0.0814], ["Zr", 0.0886, 0.8797, 0.7113], ["N", 0.7977, 0.3291, 0.8451], ["O", 0.0745, 0.7336, 0.5981], ["O", 0.397, 0.4093, 0.2928], ["O", 0.9236, 0.1671, 0.7042], ["N", 0.601, 0.8306, 0.1346], ["Zr", 0.7187, 0.6646, 0.3936], ["O", 0.1844, 0.9708, 0.5889], ["Si", 0.8248, 0.4039, 0.9705], ["N", 0.9262, 0.8303, 0.7917], ["N", 0.6125, 0.3166, 0.2634], ["O", 0.7136, 0.4837, 0.0277], ["Zr", 0.1775, 0.8813, 0.9819], ["Zr", 0.6793, 0.6766, 0.0642], ["Zr", 0.7718, 0.958, 0.4944], ["O", 0.5845, 0.5532, 0.6664], ["Si", 0.8853, 0.2025, 0.8379], ["Si", 0.4523, 0.7882, 0.1201], ["N", 0.2213, 0.8013, 0.8039], ["N", 0.0063, 0.2021, 0.9314], ["N", 0.7245, 0.2666, 0.6051], ["N", 0.7411, 0.4852, 0.4072], ["O", 0.3273, 0.2422, 0.4191], ["Si", 0.3873, 0.3707, 0.4364], ["O", 0.7866, 0.5997, 0.7504], ["O", 0.7661, 0.8697, 0.3201], ["Zr", 0.1482, 0.4439, 0.6114], ["Si", 0.6149, 0.1536, 0.6174], ["O", 0.9146, 0.8804, 0.5526], ["N", 0.3167, 0.7481, 0.475], ["O", 0.5365, 0.6597, 0.4196], ["Si", 0.1449, 0.1419, 0.9212], ["Si", 0.6806, 0.9319, 0.2097], ["O", 0.4908, 0.8969, 0.4385], ["Zr", 0.9634, 0.8897, 0.2135], ["O", 0.4115, 0.9585, 0.7526], ["N", 0.4833, 0.4074, 0.8382], ["Zr", 0.4552, 0.0736, 0.364], ["O", 0.0926, 0.1895, 0.3932], ["O", 0.6765, 0.0231, 0.6292], ["O", 0.2491, 0.5087, 0.9714], ["O", 0.1776, 0.0881, 0.056], ["Zr", 0.63, 0.3779, 0.7447], ["Zr", 0.643, 0.3353, 0.4451], ["O", 0.8784, 0.297, 0.3288], ["O", 0.9474, 0.3489, 0.5585], ["O", 0.9064, 0.7283, 0.1682], ["N", 0.0429, 0.8281, 0.368], ["O", 0.3789, 0.068, 0.5368], ["O", 0.8113, 0.0882, 0.8985], ["Zr", 0.6565, 0.7128, 0.6984], ["O", 0.4001, 0.6456, 0.8537], ["Zr", 0.0146, 0.6093, 0.1105], ["Si", 0.8695, 0.2275, 0.5845], ["N", 0.9663, 0.0837, 0.2347], ["O", 0.2669, 0.0113, 0.3339], ["O", 0.0943, 0.4925, 0.4346], ["O", 0.4966, 0.6526, 0.063], ["O", 0.1359, 0.0134, 0.8499], ["Zr", 0.3651, 0.9008, 0.5947], ["O", 0.0629, 0.5414, 0.75], ["Si", 0.9861, 0.7679, 0.4911], ["Si", 0.4423, 0.7657, 0.3905], ["O", 0.6275, 0.8075, 0.8526], ["Zr", 0.2091, 0.4711, 0.2954], ["N", 0.3884, 0.7759, 0.2521], ["Zr", 0.9318, 0.6459, 0.8295], ["O", 0.5777, 0.1572, 0.4735], ["N", 0.8725, 0.1192, 0.4755], ["N", 0.3603, 0.8539, 0.0188], ["O", 0.8172, 0.7223, 0.9647], ["Zr", 0.2116, 0.1411, 0.5255], ["O", 0.1712, 0.3288, 0.2081], ["O", 0.6081, 0.0317, 0.2766], ["Zr", 0.9045, 0.125, 0.0712], ["O", 0.1624, 0.6122, 0.2114], ["O", 0.2953, 0.4771, 0.468], ["O", 0.7801, 0.9788, 0.1151], ["N", 0.4002, 0.1764, 0.2128], ["Zr", 0.4195, 0.5839, 0.5885], ["O", 0.8357, 0.3059, 0.0818], ["N", 0.2939, 0.508, 0.6945], ["Si", 0.4733, 0.3075, 0.2044], ["O", 0.8986, 0.6551, 0.4537], ["O", 0.9323, 0.5033, 0.9721], ["Zr", 0.422, 0.504, 0.9746], ["O", 0.7065, 0.7794, 0.5414], ["O", 0.0805, 0.698, 0.9621], ["N", 0.2082, 0.2776, 0.6377], ["Zr", 0.2208, 0.1578, 0.2194], ["O", 0.1373, 0.8579, 0.1603], ["O", 0.9307, 0.4946, 0.2316], ["Zr", 0.7512, 0.4208, 0.2094], ["O", 0.2565, 0.2199, 0.8789]]}, "structure_after_r2scan": {"lattice_angstrom": [[11.103, -0.048, -0.111], [-0.048, 10.92, -0.374], [-0.111, -0.374, 11.842]], "sites_fractional": [["Zr", 0.9421, 0.4621, 0.4031], ["Zr", 0.2258, 0.8098, 0.3139], ["Si", 0.9469, 0.1707, 0.3532], ["Zr", 0.3596, 0.2998, 0.7711], ["N", 0.5131, 0.3979, 0.503], ["Zr", 0.2333, 0.6164, 0.8326], ["O", 0.9467, 0.9416, 0.0307], ["Zr", 0.4488, 0.8378, 0.8675], ["N", 0.5146, 0.2274, 0.7114], ["O", 0.4679, 0.7438, 0.6675], ["O", 0.705, 0.6066, 0.2435], ["Zr", 0.8044, 0.9003, 0.9016], ["O", 0.4487, 0.3674, 0.0939], ["Zr", 0.0732, 0.8782, 0.7206], ["N", 0.7976, 0.3323, 0.8632], ["O", 0.0185, 0.7823, 0.5781], ["O", 0.3881, 0.3938, 0.298], ["O", 0.9256, 0.1864, 0.7016], ["N", 0.5897, 0.872, 0.083], ["Zr", 0.7081, 0.6377, 0.4153], ["O", 0.1705, 0.9784, 0.614], ["Si", 0.8325, 0.4117, 0.9867], ["N", 0.9084, 0.8115, 0.7903], ["N", 0.6091, 0.3052, 0.258], ["O", 0.7239, 0.4968, 0.0477], ["Zr", 0.17, 0.8805, 0.9853], ["Zr", 0.7106, 0.7031, 0.1039], ["Zr", 0.7098, 0.9885, 0.4619], ["O", 0.5712, 0.5341, 0.6801], ["Si", 0.8892, 0.2074, 0.8368], ["Si", 0.4566, 0.8073, 0.1206], ["N", 0.2231, 0.7964, 0.7809], ["N", 0.0068, 0.2123, 0.9332], ["N", 0.7188, 0.2801, 0.6168], ["N", 0.7526, 0.462, 0.4021], ["O", 0.3378, 0.2159, 0.4249], ["Si", 0.3913, 0.3536, 0.4304], ["O", 0.773, 0.5642, 0.7763], ["O", 0.7734, 0.8662, 0.2052], ["Zr", 0.1463, 0.4357, 0.6154], ["Si", 0.6107, 0.1623, 0.6221], ["O", 0.8414, 0.8717, 0.4375], ["N", 0.3245, 0.7633, 0.461], ["O", 0.521, 0.6401, 0.4135], ["Si", 0.1419, 0.1449, 0.9268], ["Si", 0.6735, 0.9714, 0.1686], ["O", 0.5545, 0.8788, 0.4445], ["Zr", 0.9615, 0.8807, 0.2081], ["O", 0.4097, 0.9663, 0.7661], ["N", 0.4868, 0.4109, 0.8648], ["Zr", 0.4401, 0.0439, 0.3548], ["O", 0.086, 0.1862, 0.4061], ["O", 0.6802, 0.0312, 0.6265], ["O", 0.2468, 0.531, 0.9845], ["O", 0.1648, 0.0888, 0.0565], ["Zr", 0.6375, 0.3865, 0.7691], ["Zr", 0.6548, 0.3124, 0.4386], ["O", 0.8947, 0.3017, 0.307], ["O", 0.9511, 0.361, 0.5555], ["O", 0.9199, 0.6975, 0.1479], ["N", 0.0516, 0.8205, 0.3518], ["O", 0.3716, 0.0238, 0.5245], ["O", 0.8206, 0.0832, 0.8774], ["Zr", 0.6597, 0.696, 0.7163], ["O", 0.4156, 0.6559, 0.8754], ["Zr", 0.0675, 0.6141, 0.1067], ["Si", 0.8659, 0.2419, 0.5869], ["N", 0.9724, 0.0778, 0.2336], ["O", 0.2502, 0.0034, 0.3287], ["O", 0.1009, 0.5173, 0.463], ["O", 0.5076, 0.6615, 0.0956], ["O", 0.1245, 0.0074, 0.8596], ["Zr", 0.3416, 0.8851, 0.6236], ["O", 0.0665, 0.5446, 0.7512], ["Si", 0.9599, 0.7822, 0.4542], ["Si", 0.4592, 0.7716, 0.3927], ["O", 0.6335, 0.8405, 0.8344], ["Zr", 0.202, 0.4794, 0.3117], ["N", 0.4244, 0.8308, 0.2629], ["Zr", 0.9275, 0.6327, 0.8446], ["O", 0.5723, 0.1393, 0.4795], ["N", 0.8468, 0.1463, 0.4622], ["N", 0.3466, 0.8515, 0.0242], ["O", 0.7975, 0.7237, 0.963], ["Zr", 0.2109, 0.1262, 0.5243], ["O", 0.1744, 0.3178, 0.2276], ["O", 0.626, 0.0258, 0.2921], ["Zr", 0.9114, 0.1292, 0.0719], ["O", 0.2228, 0.6274, 0.2249], ["O", 0.2932, 0.4546, 0.4758], ["O", 0.7401, 0.0711, 0.0967], ["N", 0.3979, 0.1533, 0.2174], ["Zr", 0.4259, 0.5685, 0.5849], ["O", 0.8466, 0.3166, 0.0895], ["N", 0.3036, 0.5027, 0.6988], ["Si", 0.4633, 0.2941, 0.2052], ["O", 0.8985, 0.6472, 0.4209], ["O", 0.9494, 0.5067, 0.9832], ["Zr", 0.4265, 0.5116, 0.9991], ["O", 0.7172, 0.7243, 0.571], ["O", 0.0865, 0.7046, 0.9511], ["N", 0.2129, 0.267, 0.6402], ["Zr", 0.2069, 0.145, 0.2246], ["O", 0.1298, 0.8275, 0.1454], ["O", 0.0245, 0.5022, 0.248], ["Zr", 0.7408, 0.4128, 0.2128], ["O", 0.2574, 0.218, 0.8863]]}, "run_times": ["r²SCAN and HSE06 on the channel's crystal in our DFT code (8 atoms): 44 s on 16 vCPUs (Intel Xeon).", "melt, quench and vibrations of the glass with PET-MAD, 6 runs (107 atoms): 1,400 to 2,606 s each on 4 vCPUs (AMD EPYC, Intel Xeon).", "r²SCAN relaxation of the glass in our DFT code, 6 runs (107 atoms): 253 to 746 s each on 16 vCPUs (AMD EPYC, Intel Xeon).", "levels of the glass in our DFT code, once with HSE06 and twice with dielectric-dependent PBE0, 6 runs (107 atoms): 296 to 709 s each on 16 vCPUs (Intel Xeon).", "melt and quench of the insulator on the channel with PET-MAD, 10 runs (239 atoms): 594 to 1,401 s each on 16 vCPUs (AMD EPYC, Intel Xeon).", "r²SCAN relaxation of the stack in our DFT code, 10 runs (239 atoms): 313 to 1,068 s each on 16 vCPUs (AMD EPYC, Intel Xeon)."]}